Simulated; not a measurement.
{"property": "binding of a point defect to a dislocation", "host": "GaAs", "host_structure": "zinc-blende", "dislocation": "Lomer edge dislocation", "burgers_vector": "1/2⟨110⟩, 4.01 Å long", "line": "⟨110⟩", "glide_plane": "{001}", "core": "Ga core", "form": "5/7 ring (rings as seen along the line)", "defect": "Cd in place of Ga", "series": ["Substitutes for Ga, and its vacancy, at the Lomer edge dislocation (Ga core) in GaAs, by defect", "Cd in place of Ga at the dislocations of GaAs, by dislocation"], "definition": "The defect's energy in the perfect crystal less that at its best place found at the core, each over the same cell without it, so that a positive value means attraction. The defect is defined by the atoms added and removed, and may take any shape. The main value has the Fermi level 47% of the way up each method's own gap, which is about as near to the middle as the clean cores stay neutral in HSE06, and on each side the charge that HSE06 makes stable there, among those found. The cores' own bands keep their filling.", "cell": "A periodic cell of 560 atoms, 16.0 Å long along the line, has two straight dislocations of opposite sign. Each lies 20 Å from the nearest other, and the cell was strained to cancel its mean stress, except along the line. The two cores are chemically unlike, and can carry opposite charges, which shifts each one's electrostatic potential. One dislocation takes the defect.", "method": "Plane-wave PAW DFT in our DFT code, at 0 K, with no vibrations or spin–orbit coupling. Every run has a cutoff of 330 eV (the middle of its fade, and below the program's default for many elements), with our DFT code's larger frozen core for As, and Gaussian smearing of 0.01 eV. r²SCAN relaxed the structures, at its own lattice. The values in HSE06 and a dielectric-dependent r²SCAN hybrid (8.6% exact exchange, which is 1/ε∞ in r²SCAN) are single points on those. Each supercell's energy follows our DFT code's search for lower electronic states, magnetic ones included. The reference is a perfect supercell of 576 atoms with the same length along the line. Forces are under 0.02 eV/Å, at the k-point (¼, ¼, ¼). Charged cells have Kumagai and Oba's correction, with r²SCAN's static permittivity (a mean of 13.7), and the two cells are aligned by the potential at the atoms farthest from the cores. A charge counts only where our own test finds its carriers bound to the defect, and not spread through the cell or along a core. A carrier that only a hybrid's own relaxation would trap is missed.", "search": "At the core the learned potential PET-MAD made 54 relaxations, from unlike sites and from random leaps. At each charge of the main search another learned potential relaxed 32 starts. DFT relaxed 17 structures: the lowest of those and some sites picked for their strain or bonding, and at other charges its own lowest and some with a bond opened. The perfect crystal was searched likewise, with 4 in DFT.", "known_errors": "This kind of calculation missed its small check against measurements. In Si, r²SCAN binds neutral O 44% and neutral B 90% more strongly than measured, and neutral Au 53% more weakly, though measurements average over sites. A weaker check of sites, mostly against images of nitride alloys, passed with 9 of 10: in eight cases in GaN, AlN and diamond (four from one experiment) r²SCAN puts the solute on the observed side of the core, as its size alone would, and in GaN it picks the dislocation that gathers more Al, but not the one that gathers more Mg. Binding energies in other hosts, and the charge levels, are unchecked. In 15 repeats, a cell with 1.8 times the atoms changed r²SCAN's binding by 0.025 eV (3%) on average, and by up to 0.08 eV (20%) for a charged dopant in GaAs. In 5, a longer line changed it by 0.016 eV (1%) on average. In 29 random cases, two searches from different seeds, one twice as wide and neither with exchanges of atoms, gave main values within 0.05 eV in 25. For a vacancy and an interstitial in SiC they differed by 0.6 and 0.7 eV (19 and 66%). In 6 cases the energy at some charge differed by over 0.1 eV, so the other charges and the levels are less sure. On 67 bindings in 14 semiconductors, r²SCAN in VASP differed by 0.024 eV (2%) on average, and at most by 0.18 eV (43%), for Cu in InP. That leaves out five in which VASP ended in another spin state, and those in which it gave no value. In 58 tests of r²SCAN, PBEsol and RPBE on small cells, these settings gave forces within 0.5% of those at 600 eV with the default cores.", "doubts": ["A charged defect's binding here includes the electrostatic potential of a charged line, which depends on the distance to the other core, and in a real crystal on its screening.", "Some of these results are doubtful; see the notes after them."], "charge": {"at_the_core": -1, "in_the_perfect_crystal": -1}, "binding_energy_eV": {"r²SCAN": 0.51, "HSE06": 0.52, "dielectric-dependent r²SCAN hybrid": 0.51}, "agreement": "All find attraction. They span 0.01 eV, or 2% of their mean size.", "by_charge": {"+3": {"r²SCAN at the core": "leaves holes in a band", "r²SCAN in the perfect crystal": "not calculated"}, "+1": {"r²SCAN at the core": "4 As + 1 Ga at 2.58–3.13 Å, 0.0 μB, but not stable while the clean core is neutral, so the core itself may hold these carriers", "r²SCAN in the perfect crystal": "leaves holes in a band"}, "0": {"r²SCAN at the core": "leaves holes in a band", "r²SCAN in the perfect crystal": "leaves holes in a band"}, "−1": {"r²SCAN at the core": "4 As at 2.65–2.70 Å, 0.0 μB", "r²SCAN in the perfect crystal": "4 As at 2.58 Å, 0.0 μB", "binding_eV": {"r²SCAN": 0.51, "HSE06": 0.52}}}, "charge_levels": {"about": "Transitions between the charges that count, in eV above the perfect crystal's valence edge, so with no shallow, hydrogen-like ones. HSE06 has only the charges that r²SCAN makes stable, or nearly so, in or near its gap, at the core or in the crystal. The core's are given only within the window in which the clean core stays neutral, as judged by the clean array's bands and by opening a bond to trap two carriers.", "r²SCAN": {"crystal's_gap": 0.96, "in_the_perfect_crystal": "none found", "window": [0.24, 0.37], "at_the_core": "none found", "binding_eV_with_the_Fermi_level_at_the_window's_ends": [0.51, 0.51]}, "HSE06": {"crystal's_gap": 1.36, "in_the_perfect_crystal": "none found", "window": [0.28, 0.69], "at_the_core": "none found", "binding_eV_with_the_Fermi_level_at_the_window's_ends": [0.54, 0.52]}}, "by_place": {"about": "r²SCAN's binding at each unlike place that it relaxed, with the charge −1 there and in the perfect crystal. It leaves out 1 where the defect didn't hold that charge or the other dislocation changed, which may be lower. ", "columns": ["x from the core's middle (Å)", "y", "the clean site's volume (% over the crystal's)", "nearest atoms", "binding (eV)"], "rows": [[0.0, 4.2, 11.0, "4 As at 2.65–2.70 Å", 0.51], [-2.2, 1.6, 10.4, "4 As at 2.63–2.70 Å", 0.37], [-10.0, 7.5, 0.0, "4 As at 2.57–2.59 Å", 0.04, "between the dislocations"], [1.2, -1.4, 1.9, "1 Ga + 3 As at 2.49–2.63 Å", -0.91], [0.0, -4.5, -10.6, "4 As at 2.52–2.55 Å", -1.15]]}, "structures_in_r²SCAN": {"about": "Of the main states. Atoms are given in Å from the guest, with z along the line, and at the core y normal to {001}. The crystal's nearest neighbours are 2.45 Å apart. A Löwdin charge depends on its basis, and suits only a comparison of the two places.", "clean_core": {"period_ang": 4.01, "in_8.02_ang_of_line": {"rings_of_3_4_5_or_7_atoms": {"5": 4, "7": 4}, "atoms_without_their_four_usual_neighbours": {"Ga bonded to 3 As and 1 Ga": 4}}, "shortest_and_longest_bonds_ang": {"Ga–As": [2.37, 2.71], "Ga–Ga": [2.43, 2.44]}, "least_and_greatest_bond_angle_deg": [98, 133]}, "at_the_core": {"ang_from_the_core's_middle": 4.2, "side": "away from the extra half-plane (stretched)", "clean_site's_Voronoi_volume_percent_over_the_crystal's": 11.0, "clean_site's_neighbours": {"As": 4}, "electron's_potential_energy_at_the_clean_site_over_the_far_atoms'_eV": 0.03, "nearest_atoms": "4 As at 2.65–2.70 Å", "ang_off_its_site": 0.02, "host_atoms_that_moved_over_0.3_bonds": 0, "Lowdin_charge_e": 1.24, "moment_added_to_the_cell_muB": 0.0, "charge_correction_eV": 0.05, "atoms": ["Cd 0.00 0.00 0.00", "As 0.00 -1.63 2.10", "As 0.00 -1.63 -2.10", "As 2.12 1.67 0.00", "As -2.12 1.67 0.00", "Ga 0.00 -0.03 4.01", "Ga 0.00 -0.03 -4.01", "Ga 2.39 -2.73 2.03", "Ga -2.39 -2.73 -2.03", "Ga -2.39 -2.73 2.03", "Ga 2.39 -2.73 -2.04", "Ga 2.05 3.12 1.99", "Ga -2.05 3.12 -1.99", "Ga -2.05 3.12 1.99", "Ga 2.05 3.12 -1.99", "Ga -4.22 0.33 0.00", "Ga 4.22 0.33 0.00"]}, "in_the_perfect_crystal": {"nearest_atoms": "4 As at 2.58 Å", "ang_off_its_site": 0.0, "host_atoms_that_moved_over_0.3_bonds": 0, "Lowdin_charge_e": 1.29, "moment_added_to_the_cell_muB": 0.0, "charge_correction_eV": 0.06, "atoms": ["Cd 0.00 0.00 0.00", "As 1.22 -0.86 2.10", "As 1.22 -0.86 -2.10", "As 0.00 2.58 0.00", "As -2.43 -0.86 0.00", "Ga 0.03 -0.02 4.02", "Ga 0.03 -0.02 -4.02", "Ga -3.50 -0.02 -2.00", "Ga -3.50 -0.02 2.00", "Ga -1.15 3.31 2.00", "Ga -1.15 3.31 -2.00", "Ga 2.31 3.31 0.00", "Ga -2.35 -3.28 0.00", "Ga 3.48 -0.02 2.03", "Ga 3.48 -0.02 -2.03", "Ga 1.18 -3.28 2.03", "Ga 1.18 -3.28 -2.03"]}}, "notes_on_the_results": {"doubts": ["In r²SCAN the clean cell would itself take up charge at that Fermi level, so the neutral line isn't the true reference there.", "So whatever happens over about 5 Å from a core may owe more to the cell than to a lone dislocation."]}, "run_times": ["r²SCAN relaxation of the host alone in the dipole's cell, with a search for lower electronic states, in our DFT code (560 atoms): 49 s on one H200.", "a search of a defect's sites and shapes, with the learned potential PET-MAD, 2 runs (560 to 576 atoms): 203 to 208 s each on 16 vCPUs (AMD EPYC).", "r²SCAN relaxation of the defect in the dipole's cell, with a search for lower electronic states, in our DFT code, 17 runs (560 atoms): 45 to 107 s each on one H100.", "relaxations with a learned potential, and not DFT, 7 runs (560 to 576 atoms): 4 to 12 s each on one shared H100.", "r²SCAN relaxation of the host after the guest has left, in the dipole's cell, with a search for lower electronic states, in our DFT code (560 atoms): 79 s on one H100.", "HSE06 single point of the defect in the dipole's cell, with a search for lower electronic states, in our DFT code, 2 runs (560 atoms): 92 s each on one H100.", "HSE06 single point of the host alone in the dipole's cell, with a search for lower electronic states, in our DFT code (560 atoms): 83 s on one H200.", "r²SCAN relaxation of carriers that the clean core traps, in the dipole's cell, with a search for lower electronic states, in our DFT code, 2 runs (560 atoms): 45 to 52 s each on one H200.", "HSE06 single point of carriers that the clean core traps, in the dipole's cell, with a search for lower electronic states, in our DFT code (560 atoms): 82 s on one H200.", "dielectric-dependent r²SCAN hybrid single point of the defect in the dipole's cell, with a search for lower electronic states, in our DFT code (560 atoms): 119 s on one H100.", "dielectric-dependent r²SCAN hybrid single point of the host alone in the dipole's cell, with a search for lower electronic states, in our DFT code (560 atoms): 116 s on one H200.", "r²SCAN relaxation of the host alone in the perfect supercell, with a search for lower electronic states, in our DFT code (576 atoms): 41 s on one H100.", "r²SCAN relaxation of the defect in the perfect supercell, with a search for lower electronic states, in our DFT code, 4 runs (576 atoms): 44 to 88 s each on one H100.", "HSE06 single point of the defect in the perfect supercell, with a search for lower electronic states, in our DFT code (576 atoms): 101 s on one H100.", "HSE06 single point of the host alone in the perfect supercell, with a search for lower electronic states, in our DFT code (576 atoms): 87 s on one H200.", "dielectric-dependent r²SCAN hybrid single point of the defect in the perfect supercell, with a search for lower electronic states, in our DFT code (576 atoms): 128 s on one H100.", "dielectric-dependent r²SCAN hybrid single point of the host alone in the perfect supercell, with a search for lower electronic states, in our DFT code (576 atoms): 114 s on one H200."]}